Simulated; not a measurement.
{"formula": "Ba2WO3F4", "space_group": "Cc", "property": "point defect", "of": {"defect": "interstitial F"}, "method": {"name": "HSE06 supercell at one k-point, with the atoms held where r²SCAN left them after a search in PBEsol, and corrected for its size", "program": "VASP 6.6.1, with our DFT code for the band gap and the permittivities, and pydefect 0.10.1 for the correction"}, "notes": ["Charges from +1 to −1 were calculated, in a supercell of 80 atoms whose images lie 11.5 Å apart. There, at one mean-value k-point, away from Γ, VASP relaxed nine defect structures with PBEsol, and then, with r²SCAN, the best at each charge that the defect held. A relaxation stops, often at its first step in the second functional, once it is predicted to gain under 4 meV more in the first or 8 meV in the second, and that gain is counted. One that runs out of steps may have up to 50 meV left. The size correction (after Kumagai and Oba) uses a static permittivity of 10.4 to 19.5 by axis.", "Only its likeliest places were calculated, so a lower one may have been missed. Only the nearest neighbours are listed, so longer bonds may be left out.", "In such a compound of W, HSE06's gap may be too wide as well as too narrow, and the levels' depths err with it.", "The remaining notes are on the crystal's structure and ground state.", "In a wide-gap oxide of Ti, V, Nb, Ta, Mo or W, the gap in r²SCAN is typically 0 to 15% below the measured edge of absorption, by our tests.", "With spin–orbit coupling a gap in r²SCAN is usually too narrow, so it needn't be nearer the real one than the gap without."], "caution": "Some of these results are doubtful; see the notes after them.", "structure": {"cell": {"a": 11.481, "b": 9.438, "c": 7.186, "beta": 126.06}, "sites": [["Ba", "4a", 0, 0.1181, 0], ["Ba", "4a", 0.2076, 0.3246, 0.6716], ["W", "4a", 0.3827, 0.031, 0.5483], ["O", "4a", 0.0583, 0.4077, 0.1783], ["O", "4a", 0.2833, 0.1835, 0.3929], ["O", "4a", 0.3674, 0.0607, 0.7919], ["F", "4a", 0.0022, 0.1507, 0.3785], ["F", "4a", 0.1886, 0.0834, 0.893], ["F", "4a", 0.32, 0.4628, 0.0567], ["F", "4a", 0.4619, 0.1664, 0.1905]], "relaxed_in": "r²SCAN", "starting_structure": "a calculated one from the Materials Project"}, "values": {"host_band_gap_eV": 5.29, "stable_charges": [1, -1], "transition_levels": [{"charges": "+1/-1", "above_valence_band_eV": 1.76, "below_conduction_band_eV": 3.54}]}, "ground_state": {"method": "r²SCAN", "program": "our DFT code", "energy_above_hull_meV_per_atom": 0, "magnetic_order": "none"}, "notes_on_the_results": {"notes": ["VASP then ran HSE06 on three of the defect's structures and on the perfect cell, with the atoms held. Those are the states that were stable in r²SCAN or might become so, and the hybrid hasn't tested any other charge. The valence-band top is the perfect cell's highest level, moved by r²SCAN's step from its k-point to the true top, and the gap of 5.3 eV is HSE06's by our DFT code. These values leave out spin–orbit coupling, which narrows the ground state's gap by 0.11 eV.", "As the Fermi level rises through the gap, the defect's charge goes from +1 to −1. (+1/−1) lies 1.76 eV above the valence-band top and 3.54 eV below the conduction-band bottom. It takes more than one electron at once (negative U), and there the charge 0 lies 0.14 eV higher.", "Counting from the valence-band top, the study from r²SCAN's energies, in the same gap, has (+1/0) at 1.65 eV; (0/−1) at 1.78 eV.", "At a charge of −1, it has 4 F at 2.46 to 2.92 Å, 3 Ba at 2.59 to 2.87 Å and 2 O at 2.59 to 2.67 Å. At a charge of +1, it has 1 O at 1.46 Å.", "At a charge of +1, HSE06 leaves a force of 1.4 eV/Å, net of any in the perfect cell, on an atom, so that state might gain up to some tenths of an eV by relaxing."], "on_the_method": {"known_error": "This sort of defect wasn't checked systematically, but donors' levels deeper than 0.1 eV were 0.3 eV from measured ones on average, and anion vacancies' 0.5 eV."}}, "run_times": {"this_property": ["Our DFT code, r²SCAN single point (20 atoms, 32 k-points): 19 s on 4 vCPUs (Intel Xeon).", "Our DFT code, HSE06 single point with band energies (20 atoms, 18 k-points, bands at 2 k-points): 53 s on 16 vCPUs (AMD EPYC).", "Our DFT code, r²SCAN single point with band energies (20 atoms, 60 k-points, bands at 4 k-points): 28 s on 4 vCPUs (Intel Xeon).", "Our DFT code, r²SCAN DFPT Γ-point phonons, permittivity and Born charges with their ground state (20 atoms, 32 k-points, further k-points of its own for the field's response): 57 s on 16 vCPUs (AMD EPYC).", "pydefect, finite-size charge corrections, 11 runs: 1 to 3 s each on 4 vCPUs, summing to 21 s.", "Its runs, timed or not, include those on the perfect crystal, and the semilocal search for the defect's structures."]}}